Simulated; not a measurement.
{"formula": "Cd2Ru2O7", "space_group": "Fd-3m", "property": "dielectric response", "method": {"name": "r²SCAN finite displacements for the vibrations and the Born charges, by forces and Berry phases, and HSE06 perturbation theory for the electronic permittivity, at 0 K, in its magnetic order and averaged over that order's domains", "program": "dft", "known_error": "In our tests of this method on magnetic insulators in which HSE06 gave a value, most of them with a U, the electronic permittivity was typically 5% from the measured one (12 crystals, whose mean errors reached 10%), and the static one typically 7% (15, many measured at room temperature, whose mean errors reached 21%), but no tested crystal had a moment on a 4d or 5d metal."}, "notes": ["Perturbation theory here doesn't take r²SCAN with spin, so the electronic permittivity is HSE06's, on the same structure.", "The indices and the reflectance, at normal incidence, hold well below the gap and above the vibrations, and the polarisability is by Clausius and Mossotti's relation.", "Tensors have x along a and y in the plane of a and b, and a Born tensor is that of the atom at its site's listed position, with a row for each direction of the field. An element's sites are numbered in the structure's order.", "The listed frequencies are harmonic, at Γ and transverse, with each degenerate set given once. Stability away from Γ wasn't calculated.", "The remaining notes are on the crystal's structure and ground state.", "r²SCAN can choose the wrong magnetic order, or give one to a crystal that really has none."], "caution": "Some of these results are doubtful; see the notes after them.", "structure": {"origin_choice": 2, "cell": {"a": 10.135}, "sites": [["Cd", "16c", 0, 0, 0], ["Ru", "16d", 0.5, 0.5, 0.5], ["O", "8a", 0.125, 0.125, 0.125], ["O", "48f", 0.4301, 0.125, 0.125]], "relaxed_in": "r²SCAN", "starting_structure": "a calculated one from the Materials Project"}, "values": {"static_permittivity": 38.0, "electronic_permittivity": 9.86, "ionic_permittivity": 28.1, "refractive_index": 3.14, "principal_refractive_indices": [3.141, 3.141, 3.141], "birefringence": 0.0, "reflectance_below_the_gap": 0.267, "electronic_polarisability_Å3_per_formula_unit": 23.2, "static_permittivity_tensor": [[38.0, 0, 0], [0, 38.0, 0], [0, 0, 38.0]], "electronic_permittivity_tensor": [[9.86, 0, 0], [0, 9.86, 0], [0, 0, 9.86]], "born_charges_e": [{"site": "Cd", "mean": 2.55}, {"site": "Ru", "mean": 9.4, "tensor": [[9.4, 0.67, 0.67], [0.67, 9.4, 0.67], [0.67, 0.67, 9.4]]}, {"site": "O1", "mean": -2.14}, {"site": "O2", "mean": -3.63, "tensor": [[-2.37, 0, 0], [0, -4.26, -2.94], [0, -2.94, -4.26]]}], "infrared_active_frequencies_cm-1": [98, 112, 241, 356, 379, 448, 528], "permittivity_that_each_adds": [0.4, 4.3, 7.96, 0.41, 7.73, 1.33, 5.97], "other_optical_frequencies_cm-1": [80, 87, 149, 194, 199, 218, 241, 274, 283, 353, 358, 428, 430, 454, 479, 600, 640, 778], "highest_polar_longitudinal_frequency_cm-1": 762}, "ground_state": {"method": "r²SCAN", "program": "dft", "energy_above_hull_meV_per_atom": 0, "magnetic_order": "antiferromagnetic"}, "notes_on_the_results": {"notes": ["Of the 28.1 that the ions add to the mean permittivity, 7.96 comes from the vibration at 241 cm⁻¹ (kinetic energy 58% Ru and 40% O), 7.73 from that at 379 cm⁻¹ (52% Ru and 42% O) and 5.97 from that at 528 cm⁻¹ (91% O). The lowest vibration that adds 0.1 or more is at 98 cm⁻¹ (52% Cd, 35% Ru and 13% O), and adds 0.40. The polar vibrations' mean frequency, weighted by what each adds and taken over inverse squares, is 216 cm⁻¹.", "The lowest optical vibration's kinetic energy is 98% Cd, and the highest one's 100% O.", "Where the gap without exact exchange is narrow or closed, as it is here, HSE06's electronic permittivity can be far off.", "Whether it has a gap depends on its magnetic state, since it is a metal in at least one other that was tried.", "The structure's symmetry forbids piezoelectricity.", "For comparison, the crystal was relaxed again and calculated wholly in PBEsol, with a U of 3.5 eV on Ru. Its volume there is 0.8% smaller. Its gap on the k-mesh is then 0.47 eV. That gives a mean electronic permittivity of 15.49 and a static one of 40.3, with the lowest vibration at 77 cm⁻¹. That relaxation, and any run in PBEsol with phonons or Berry phases, count in this record's times, but not in its values.", "The remaining notes are on the crystal's structure and ground state.", "In its magnetic order, a distortion shifts atoms by up to 0.06 Å, which is averaged out in the structure that is given.", "Without a U, the gap in r²SCAN of a compound with moments on an open d shell can be several times too narrow.", "The ground state leaves out spin–orbit coupling, which is strong on Ru, and can change or remove the moments, and with them the order and any gap."]}, "run_times": {"this_property": ["r²SCAN finite-difference Γ-point phonons with their ground state (44 atoms, 72 k-points, spin-polarised): 25 min on 16 vCPUs (AMD EPYC).", "r²SCAN single point with Berry-phase polarisation, 18 runs (44 atoms, 144 k-points, spin-polarised): 40 s to 3.9 min each on 16 vCPUs (AMD EPYC), summing to 58 min.", "HSE06 single point (44 atoms, 3×3×3 k-mesh, spin-polarised): 1.9 min on 16 vCPUs (AMD EPYC).", "HSE06 DFPT permittivity and Born charges with their ground state (44 atoms, 3×3×3 k-mesh, further k-points of its own for the field's response, spin-polarised): 44 min on 32 vCPUs (AMD EPYC).", "PBEsol+U single point, 6 runs (44 atoms, 36 k-points, spin-polarised): 39 to 84 s each on 4 vCPUs (AMD EPYC), summing to 6.1 min.", "PBEsol+U single point, 2 runs (44 atoms, spin-polarised): 38 s (72 k-points) and 53 s (128 k-points) on 16 vCPUs (AMD EPYC).", "PBEsol+U search for the lowest filling of the orbitals (44 atoms, 4 k-points, spin-polarised, light settings): 14 s on 4 vCPUs (AMD EPYC).", "PBEsol+U relaxation (44 atoms, 36 k-points, spin-polarised, 7 steps): 37 s on 16 vCPUs (AMD EPYC).", "PBEsol+U single point with band energies, 2 runs (44 atoms, 72 k-points, spin-polarised): 25 s (bands at 3 k-points) and 88 s (bands at 45 k-points) on 16 vCPUs (AMD EPYC).", "PBEsol+U DFPT Γ-point phonons, permittivity and Born charges with their ground state (44 atoms, 72 k-points, further k-points of its own for the field's response, spin-polarised): 14 min on 16 vCPUs (AMD EPYC).", "Together these used 52 vCPU-hours."]}}